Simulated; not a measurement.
{"formula": "Ti2FeNiBi2", "space_group": "I-42d", "property": "magnetic ground state among collinear orders", "method": {"name": "r²SCAN", "program": "dft", "known_error": "On insulators without a U in our tests, it told rightly whether a magnet has a net moment or is an antiferromagnet in 124 of 135, missed measured ordered moments by 0.4 μB on average, and gave an order to 9 of 22 that really have none. Its competing phases and elements may have used any of our builds. Put on one zero, their energies agreed within 0.13 meV per atom in nine of ten, but about one magnetic run in fifty ended in another state."}, "notes": ["The moments are spins alone, and a site's is that within a sphere whose radius is about 0.4 of its atom's shortest bond.", "The values with spin–orbit coupling rest on a further run, with no atom moved and the spins started along c. All the others leave it out.", "r²SCAN puts the magnetic metals Cr, Fe and Co too low in energy beside many of their compounds, so one that has been made can seem unstable, most of all where that element is among its competing phases.", "Without spin–orbit coupling, the gap in r²SCAN of a compound of Pb, Bi or Po can be far wider than the real one, as it is in PbTe and Bi₂Te₃."], "caution": "Some of these results are doubtful; see the notes after them.", "structure": {"cell": {"a": 6.053, "c": 12.083}, "sites": [["Ti", "8d", 0.2384, 0.25, 0.125], ["Fe", "4a", 0, 0, 0], ["Ni", "4b", 0, 0, 0.5], ["Bi", "8d", 0.7458, 0.25, 0.125]], "relaxed_in": "r²SCAN", "starting_structure": "a calculated one from the Open Quantum Materials Database"}, "values": {"magnetic_order": "ferrimagnetic", "kind_of_order_is_decided_in_this_method": true, "net_moment_μB_per_formula_unit": 0.0, "site_moments_μB": {"Ti": -0.61, "Fe": 1.53, "Ni": 0.08}, "with_spin_orbit": {"sizes_of_spin_moments_μB": {"Ti": 0.64, "Fe": 1.57}}, "without_it_on_the_same_k_points": {"sizes_of_spin_moments_μB": {"Ti": 0.61, "Fe": 1.53}}, "list_of_orders": [{"order": "the ground state's order (spins opposed in all of the Fe–Ti pairs at 2.58 Å and none of the Fe–Fe pairs at 4.28 Å)", "energy_meV_per_magnetic_atom": 0}, {"order": "spins opposed in all of the Fe–Ti pairs at 2.58 Å and 1/4 of the Fe–Fe pairs at 4.28 Å (0.6 μB on only 3/4 of the Ti)", "energy_meV_per_magnetic_atom": 13.9}, {"order": "spins opposed in all of the Fe–Ti pairs at 2.58 Å and half of the Fe–Fe pairs at 4.28 Å (0.6 μB on only half of the Ti)", "energy_meV_per_magnetic_atom": 15.1}]}, "ground_state": {"method": "r²SCAN", "program": "dft", "energy_above_hull_meV_per_atom": 46}, "notes_on_the_results": {"notes": ["By their coarse meshes of k-points, the list's energies can be several meV off.", "This is the lowest state found from 19 collinear starts. The list's distances and energies, per Fe, are from rougher runs with fewer k-points, on the structure relaxed from parallel spins. Some spins of a parallel start turned over by themselves, so there is no relaxed parallel state to compare with. The list leaves out further states, from +56 up."]}}